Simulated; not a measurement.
{"formula": "PbMnIn2I6", "space_group": "R3", "property": "band gap", "method": {"name": "HSE06, without phonons or spin–orbit coupling, but for the values that name the coupling", "program": "dft", "known_error": "In our tests on 44 magnetic insulators of 3d metals, HSE06 missed the measured gap, mostly an edge of absorption, by 0.7 eV on average, and was usually too wide."}, "notes": ["Whether the gap is direct is judged in the zone of the magnetic cell, which is twice as large as the crystal's primitive cell and folds its bands.", "Excitations within a partly filled d shell can absorb light far below this gap.", "That is with the moments along c, and is only an estimate, since a magnet's band edges may be other states in the two methods.", "The remaining notes are on the crystal's structure and ground state.", "r²SCAN+U+rVV10 can choose the wrong magnetic order, or give one to a crystal that really has none."], "caution": "The crystal's structure or ground state is in some doubt; see the notes after the results.", "values": {"band_gap_eV": 2.69, "gap_type": "indirect", "least_direct_gap_eV": 2.78, "band_gap_with_spin_orbit_eV": 2.26, "sizes_of_the_largest_moments_within_atomic_spheres_μB": {"Mn": 4.61}}, "structure": {"cell": {"a": 8.304, "c": 20.404}, "sites": [["Pb", "3a", 0, 0, 0], ["Mn", "3a", 0, 0, 0.4983], ["In", "3a", 0, 0, 0.2869], ["In", "3a", 0, 0, 0.7919], ["I", "9b", 0.0129, 0.4108, 0.2407], ["I", "9b", 0.0803, 0.719, 0.0789]], "relaxed_in": "r²SCAN+U+rVV10 (U = 1.7 eV on Mn)", "starting_structure": "a calculated one from the Alexandria database"}, "ground_state": {"method": "r²SCAN+U+rVV10", "program": "dft", "energy_above_hull_meV_per_atom": 75, "band_gap_eV": 2.32, "band_gap_with_spin_orbit_eV": 1.9, "magnetic_order": "antiferromagnetic"}, "notes_on_the_results": {"notes": ["The gap with spin–orbit coupling is HSE06's, less the 0.43 eV that the coupling takes from the gap in r²SCAN+U+rVV10 on this structure.", "The remaining notes are on the crystal's structure and ground state.", "The ground state's band edges weren't searched for again with spin–orbit coupling, so its gap with that may be too wide."]}, "run_times": {"this_property": ["HSE06 single point with band energies (20 atoms, 12 k-points, bands at 6 k-points, spin-polarised): 24 min on 32 vCPUs (AMD EPYC).", "PBEsol+U single point (20 atoms, 4 k-points, spin-polarised): 40 s on 4 vCPUs (Intel Xeon).", "HSE06 single point (20 atoms, 12 k-points, spin-polarised): 13 min on 32 vCPUs (AMD EPYC).", "Together these used 20 vCPU-hours."]}}